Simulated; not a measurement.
{"formula": "Ca3Cu2Ge2P4", "space_group": "P-3m1", "property": "optical response and colour of a metal", "method": {"name": "r²SCAN+rVV10", "program": "dft", "known_error": "In our tests on 21 metals, its reflectance near 633 nm missed the measured one by 4 percentage points in the median, but by 19 to 28 in copper, TiN and AuAl₂, and in an earlier test by 38 in VN."}, "notes": ["The spectrum is that of independent particles, without local fields or spin–orbit coupling. The free electrons' damping isn't calculated, but taken as 0.1 eV. The transitions between bands are smeared by 0.1 eV, and their lifetimes, which would smooth peaks and dips, are left out.", "A reflectance is a flat surface's at normal incidence, and the colour is that of its mirror reflection in daylight. They and ε are means over polarisations. The film is free-standing and has that mean ε, and the sunlight is AM1.5G. The sphere is far smaller than the wavelength, and a value for a range is a mean over photon energy.", "Local fields would change ε most for light polarised perpendicular to its layers."], "caution": "Some of these results are doubtful; see the notes after them.", "structure": {"cell": {"a": 3.91, "c": 16.869}, "sites": [["Ca", "1a", 0, 0, 0], ["Ca", "2c", 0, 0, 0.236], ["Cu", "2d", "1/3", "2/3", 0.1189], ["Ge", "2d", "1/3", "2/3", 0.5839], ["P", "2d", "1/3", "2/3", 0.3454], ["P", "2d", "1/3", "2/3", 0.8822]], "relaxed_in": "r²SCAN+rVV10", "starting_structure": "a calculated one from the Open Quantum Materials Database"}, "values": {"unscreened_plasma_energy_of_free_electrons_eV": null, "polarisation_of_plasmon_and_onset": "none, as they are those of the mean ε", "lowest_plasmon_eV": null, "interband_onset_eV": null, "reflectance_percent": {"450 nm": 46, "550 nm": 45, "633 nm": 41, "650 nm": 40}, "permittivity_at_633_nm": {"ε1": 20, "ε2": 4.4}, "interband_ε2": {"0.5 eV": 1.5, "0.75 eV": 0.73, "1 eV": 1.0, "1.25 eV": 1.5, "1.5 eV": 1.8, "2 eV": 5.2, "3 eV": 16, "5 eV": 8.8}, "colour_CIELAB": {"L*": 72, "a*": -2, "b*": -2, "C*": 2}, "sunlight_absorbed_by_an_opaque_piece_percent": 62, "daylight_through_a_10_nm_film_percent": 28, "width_of_hyperbolic_range_eV": 0.0, "absorption_of_a_small_sphere_in_water_um2_per_um3": {"400 to 700 nm": 6.5, "700 to 1350 nm": 0.78}, "mean_interband_ε2_from_800_to_2500_nm": 1.2}, "ground_state": {"method": "r²SCAN+rVV10", "program": "dft", "energy_above_hull_meV_per_atom": 90, "magnetic_order": "none"}, "notes_on_the_results": {"notes": ["In this method it is a semimetal, whose few free carriers depend on how the Fermi level is smeared. Their plasma energy comes out about 1.1 eV (1.3 across c and 0.5 along c), which is too rough to count as a value, and the plasmon gets none either.", "Up to 8 eV, the mean ε₂ of the transitions between bands has local peaks of 18 at 2.8 eV and 17 at 4.0 eV. It is already over 1 at 0.3 eV, the lowest energy that is looked at, so no onset is given. But it falls under 1 higher up. Counting only energies below 5 eV, it stays there longest from 0.55 eV, and that stretch ends at 1.00 eV.", "At 633 nm, depending on the polarisation, it reflects 43% across c and 36% along c, a contrast of 7 points.", "The absorption of a small sphere of it in water has no strong, clear peak between 0.5 and 5 eV, but rises to 57 μm² per μm³ by 5 eV. The sphere's plasmon needs ε₁ near −3.5 and a small ε₂.", "From 5.06 eV to 5.75 eV, ε₁ is negative for one polarisation and positive for another, and that is the widest of several such stretches. But to count as hyperbolic it has to be larger in size than ε₂ in both, and no such range is 0.05 eV wide. Within that stretch it comes nearest at 5.44 eV, where ε is −4.5 + 6.3i across c and 1.8 + 7.7i along c."]}, "run_times": {"this_property": ["r²SCAN+rVV10 single point with independent-particle optics (11 atoms, 288 k-points, 139 bands, k·p interpolation between the k-points): 74 s on 4 vCPUs (AMD EPYC)."]}}